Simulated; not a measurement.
{"formula": "C14H13N5OZn", "space_group": "P-1", "property": "vacancy", "of": {"defect": "H vacancy", "site": ["H", "2i", 0.1894, 0.4361, 0.0034], "charge": 0}, "method": {"name": "r²SCAN+rVV10 supercell, relaxed in a fixed cell", "program": "dft", "known_error": "In 25 pure metals the vacancy's energy was 0.3 eV from the measured one on average and up to 1.1 eV off, and five vacancies other than O's in compounds with a gap were 0.2 to 1.1 eV too low; no alloy or metallic compound was checked, and of magnetic compounds only two oxides, whose O vacancies were 0.3 and 0.9 eV too high."}, "notes": ["It is in a supercell of 136 atoms that repeats every 11.1 Å.", "In the compound the chemical potential of H is at most its element's, and wherever it is lower, the vacancy costs less by as much.", "Only the neutral defect was calculated, though in a crystal with a gap a charged one may cost less.", "An element's sites are numbered in the order in which the structure lists them.", "The remaining notes are on the crystal's structure and ground state.", "r²SCAN makes azides too stable beside N₂. So an azide can seem stable though the real one would release energy by giving off N₂.", "The gap in r²SCAN+rVV10 is typically 20 to 30% too narrow, by our tests."], "structure": {"cell": {"a": 6.044, "b": 10.413, "c": 11.253, "alpha": 67.3, "beta": 87.41, "gamma": 79.67}, "sites": [["Zn", "2i", 0.2431, 0.0493, 0.0248], ["C", "2i", 0.0164, 0.9541, 0.7317], ["C", "2i", 0.0538, 0.3045, 0.2496], ["C", "2i", 0.0652, 0.773, 0.6476], ["C", "2i", 0.1022, 0.9043, 0.6385], ["C", "2i", 0.1331, 0.2477, 0.1589], ["C", "2i", 0.2738, 0.3252, 0.049], ["C", "2i", 0.3038, 0.3358, 0.8368], ["C", "2i", 0.307, 0.3853, 0.6077], ["C", "2i", 0.3401, 0.2843, 0.7344], ["C", "2i", 0.3462, 0.3489, 0.502], ["C", "2i", 0.4171, 0.1389, 0.7567], ["C", "2i", 0.4281, 0.2072, 0.5234], ["C", "2i", 0.4662, 0.1054, 0.6471], ["C", "2i", 0.4946, 0.679, 0.8977], ["O", "2i", 0.4421, 0.0379, 0.8726], ["N", "2i", 0.0946, 0.8701, 0.0876], ["N", "2i", 0.0986, 0.1207, 0.1692], ["N", "2i", 0.1592, 0.7454, 0.1348], ["N", "2i", 0.2109, 0.6239, 0.1796], ["N", "2i", 0.3012, 0.2578, 0.9569], ["H", "2i", 0.0388, 0.056, 0.7293], ["H", "2i", 0.0884, 0.407, 0.2389], ["H", "2i", 0.1278, 0.7325, 0.5746], ["H", "2i", 0.1941, 0.9682, 0.56], ["H", "2i", 0.1894, 0.4361, 0.0034], ["H", "2i", 0.2489, 0.4951, 0.5938], ["H", "2i", 0.2793, 0.4511, 0.8064], ["H", "2i", 0.3171, 0.4289, 0.4053], ["H", "2i", 0.3934, 0.6215, 0.9763], ["H", "2i", 0.4094, 0.7886, 0.8537], ["H", "2i", 0.4611, 0.1766, 0.4415], ["H", "2i", 0.4712, 1.0046, 0.3367], ["H", "2i", 0.4869, 0.3692, 0.1737]], "relaxed_in": "r²SCAN+rVV10", "starting_structure": "a measured one from the Crystallography Open Database"}, "values": {"formation_energy_with_its_atom_put_in_its_element_eV": 1.28, "the_same_with_no_atom_moved_eV": 2.02, "element_as": "H₂ molecules", "change_of_net_moment_muB": 1.0}, "ground_state": {"method": "r²SCAN+rVV10", "program": "dft", "energy_above_hull_meV_per_atom": 234, "magnetic_order": "none"}, "notes_on_the_results": {"notes": ["Of the sites that DFT relaxed, the cheapest is H5.", "Relaxing moves the nearest atom, C, by 0.28 Å outwards. The distances that shorten by 0.4 Å or more, to under 3.6 Å, are 1 C–N from 3.72 to 3.21 Å, 1 C–H from 3.32 to 2.56 Å, 2 C–H from 3.06 to 2.61 Å, 1 C–H from 3.50 to 2.74 Å, 1 H–N from 4.64 to 2.67 Å, 1 C–H from 3.52 to 2.85 Å and 30 more, which may include new bonds. Further out, 1 C and 4 H move by 0.7 to 2.2 Å.", "The crystal's gap in r²SCAN+rVV10 is 2.60 eV, and the vacancy leaves 1.0 electrons in it, about 0.6 eV above the valence band, and 1.0 empty states in it, about 1.6 eV above the valence band.", "A learned potential (PET-OMat) gave DFT its first guesses, and found no other low minimum by pushing the atoms around this vacancy. From the undistorted crystal, DFT reached the same energy. Also relaxed: H7, 0.82 eV higher (its largest move is H's 0.19 Å and its highest filled level lies about 0.5 eV above the valence band). Further sites were relaxed only with that potential, which puts H9, H10, H13 and 8 more higher, though it can misrank them.", "The remaining notes are on the crystal's structure and ground state.", "Its volume ends 5% smaller than in the measured structure from which it began. The calculation leaves out thermal and zero-point expansion."]}, "run_times": {"this_property": ["The learned potential PET-OMat, relaxations of a supercell with a vacancy (135 atoms, 13 defect positions): 12 min on 16 vCPUs (AMD EPYC).", "r²SCAN+rVV10 relaxation in a fixed cell, 7 runs (8 k-points): from 45 s (136 atoms, 9 steps) to 2.2 min (135 atoms, 15 steps) on 16 vCPUs, summing to 10 min.", "r²SCAN+rVV10 single point, 11 runs: from 15 s (68 atoms, 36 k-points) to 73 s (135 atoms, 8 k-points, spin-polarised) on 16 vCPUs, summing to 7.4 min.", "Together these used 8.0 vCPU-hours.", "Its runs, timed or not, include those on the perfect crystal, but not any shared ones behind its element's energy."]}}